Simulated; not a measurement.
{"formula": "V2O5", "space_group": "Pmmn", "property": "Raman spectrum", "method": {"name": "harmonic modes at Γ, from force constants by displacements in r²SCAN+rVV10, and Born charges and Raman tensors by perturbation theory in r²SCAN, with Placzek's formula for a powder's areas at 532 nm and 300 K, off resonance", "program": "The DFT code, with our own scripts for the modes, their symmetries and their areas", "known_error": "In our tests on 40 insulators, half of 110 measured Raman lines were met within 1.4%, and nine in ten within 7%; the line of largest area was the one that is measured strongest in 8 of 10 crystals (whose spectra we took from memory), and no efficiency was set against a measured one."}, "notes": ["Strongest means of largest area. Widths aren't calculated, and a narrow line may stand taller.", "Only a few kinds of bond are examined in naming a mode's motion, so it may also stretch others.", "The remaining notes are on the crystal's structure and ground state.", "A real form can lie above another if it is made at high pressure or temperature. DFT can also misrank two forms, as r²SCAN puts rutile above anatase, and hcp Co above bcc.", "In our tests on thirteen oxides of pentavalent V, the gap in r²SCAN was from 13% narrower than the measured one to 30% wider, and more often wider."], "caution": "Some of these results are doubtful; see the notes after them.", "values": {"lines_allowed_by_symmetry": 21, "strongest_line_cm-1": 153, "strongest_line_percent_of_area": 30, "strongest_line_efficiency_1e-9_per_cm_per_sr": 2300, "total_efficiency_1e-9_per_cm_per_sr": 7700, "lines": [{"frequency_cm-1": 115, "symmetry": "Ag", "area_percent_of_strongest": 6, "kinetic_energy_and_motion": "O 51%, V 49%"}, {"frequency_cm-1": 153, "symmetry": "B1g", "area_percent_of_strongest": 100, "kinetic_energy_and_motion": "V 69%, O 31%"}, {"frequency_cm-1": 153, "symmetry": "B3g", "area_percent_of_strongest": "<1", "kinetic_energy_and_motion": "V 62%, O 38%"}, {"frequency_cm-1": 155, "symmetry": "B2g", "area_percent_of_strongest": 7, "kinetic_energy_and_motion": "V 69%, O 31%"}, {"frequency_cm-1": 206, "symmetry": "B3g", "area_percent_of_strongest": 2, "kinetic_energy_and_motion": "O 64%, V 36%"}, {"frequency_cm-1": 210, "symmetry": "Ag", "area_percent_of_strongest": 6, "kinetic_energy_and_motion": "O 87%"}, {"frequency_cm-1": 227, "symmetry": "B2g", "area_percent_of_strongest": 1, "kinetic_energy_and_motion": "O 99%"}, {"frequency_cm-1": 298, "symmetry": "B1g", "area_percent_of_strongest": 20, "kinetic_energy_and_motion": "O 72%, V 28%"}, {"frequency_cm-1": 299, "symmetry": "B2g", "area_percent_of_strongest": 22, "kinetic_energy_and_motion": "O 73%, V 27%"}, {"frequency_cm-1": 320, "symmetry": "Ag", "area_percent_of_strongest": 5, "kinetic_energy_and_motion": "O 93%"}, {"frequency_cm-1": 327, "symmetry": "B3g", "area_percent_of_strongest": 3, "kinetic_energy_and_motion": "O 86%"}, {"frequency_cm-1": 364, "symmetry": "B3g", "area_percent_of_strongest": 3, "kinetic_energy_and_motion": "O 52%, V 48%"}, {"frequency_cm-1": 411, "symmetry": "Ag", "area_percent_of_strongest": 5, "kinetic_energy_and_motion": "O 77%, V 23%"}, {"frequency_cm-1": 479, "symmetry": "Ag", "area_percent_of_strongest": 20, "kinetic_energy_and_motion": "O 55%, V 45%"}, {"frequency_cm-1": 503, "symmetry": "B3g", "area_percent_of_strongest": 2, "kinetic_energy_and_motion": "O 98%"}, {"frequency_cm-1": 543, "symmetry": "Ag", "area_percent_of_strongest": 8, "kinetic_energy_and_motion": "O 61%, V 39%"}, {"frequency_cm-1": 703, "symmetry": "B1g", "area_percent_of_strongest": 50, "kinetic_energy_and_motion": "O 97%; stretches V–O"}, {"frequency_cm-1": 703, "symmetry": "B2g", "area_percent_of_strongest": 9, "kinetic_energy_and_motion": "O 97%; stretches V–O"}, {"frequency_cm-1": 975, "symmetry": "B3g", "area_percent_of_strongest": "<1", "kinetic_energy_and_motion": "O 83%, V 17%; stretches V–O"}, {"frequency_cm-1": 1035, "symmetry": "B3g", "area_percent_of_strongest": "<1", "kinetic_energy_and_motion": "O 78%, V 22%; stretches V–O"}, {"frequency_cm-1": 1036, "symmetry": "Ag", "area_percent_of_strongest": 65, "kinetic_energy_and_motion": "O 76%, V 24%; stretches V–O"}], "optical_modes_by_where_symmetry_allows_them": {"Raman": "7Ag + 3B1g + 4B2g + 7B3g", "infrared": "6B1u + 6B2u + 3B3u", "neither Raman nor infrared": "3Au"}, "mean_electronic_permittivity": 5.26}, "measured": ["The measured highest Raman-active phonon that isn't an LO mode is 994 cm⁻¹, by Raman spectroscopy, on a powder (Ruan et al., Nature Communications, 2022).", "A measured frequency includes anharmonicity, which a harmonic one leaves out, and a mode that the measurement doesn't see can lie higher.", "Measured: electronic permittivity 4."], "structure": {"origin_choice": 2, "cell": {"a": 3.535, "b": 11.563, "c": 4.222}, "sites": [["V", "4e", 0.25, 0.1018, 0.1119], ["O", "2a", 0.25, 0.25, 0.0065], ["O", "4e", 0.25, 0.1032, 0.4852], ["O", "4e", 0.25, 0.5687, 0.9962]], "relaxed_in": "r²SCAN+rVV10", "starting_structure": "a measured one from the Crystallography Open Database"}, "ground_state": {"method": "r²SCAN+rVV10", "program": "dft", "energy_above_hull_meV_per_atom": 13, "magnetic_order": "none"}, "notes_on_the_results": {"notes": ["In the vibration at 153 cm⁻¹, with the largest move of an atom taken as 0.1 Å, the first-order changes of length include −0.05 to +0.05 Å for V–O (1.58 to 1.87 Å long, and changing most at 1.87).", "With a least direct gap of only 2.37 eV in r²SCAN+rVV10, the Raman strengths are rough, and in our test a gap of 1.2 eV gave ZnO the wrong strongest line. They grow fast as a gap narrows, so any error in the gap shows in them, and a laser of 2.33 eV that is near the real gap, or above it, gives other strengths, by resonance.", "A separate calculation of its harmonic spectrum, by frozen waves, found no imaginary mode at its own wavevectors.", "The remaining notes are on the crystal's structure and ground state.", "The crystal's relaxation began in space group Pmn2_1 with 14 atoms in the primitive cell, and ended within 0.03 Å of the higher symmetry of space group Pmmn.", "The crystal lies 13 meV per atom above another structure of this formula, one from our own calculations in space group P4/n."]}, "run_times": {"this_property": ["r²SCAN+rVV10 finite-difference Γ-point phonons with their ground state (14 atoms, 100 k-points): 42 s on 16 vCPUs (AMD EPYC).", "r²SCAN DFPT permittivity and Born charges with their ground state (14 atoms, 100 k-points, further k-points of its own for the field's response): 11 s on 16 vCPUs (AMD EPYC).", "r²SCAN DFPT Raman tensors and χ⁽²⁾ with their ground state (14 atoms, 84 k-points, further k-points of its own for the field's response): 36 s on 16 vCPUs (AMD EPYC).", "Together these used 24 vCPU-minutes."]}}